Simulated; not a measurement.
{"material": "Fm-3m Pb(111) on P-6m2 NbN(10-10)", "family": "joints between two conductors", "design": {"substrate": "NbN P-6m2", "film": "Pb", "fit": 1}, "method": "One abrupt interface between two stoichiometric slabs in vacuum, at 0 K, with the film strained to the substrate. Indices are on the axes of each space group's standard setting. Each crystal was relaxed beforehand in r²SCAN+rVV10 in VASP. The learned potential PET-MAD ranked its faces and endings, and with D3 chose the arrangement, and but for magnetic metals and some other magnets set the film's thinning and inner displacements and each slab's far face, which DFT holds as they are. r²SCAN+rVV10 in our DFT code (PAW, 480 eV, dipole correction) relaxed up to 6 Å on each side of the interface, and the same atoms of each slab alone, for up to three pairs of endings. The values are those of the pair with the highest work of separation less the cost of its two cuts, which is the potential's less what the bare slabs gain in DFT.", "check_against_measurements": {"summary": "The works were compared with published values for 30 pairs. The 6 pairs of solid elements, whose values rest on estimated surface energies, were 0.27 J/m² off (root mean square), but the 24 of a metal on a carbide, nitride or boride, mostly measured as liquid drops and then raised by 28% (the median by which the solid metals' calculated surface energies exceed their liquids' measured surface tensions), were 1.3 J/m² too high on average, and their differences hardly beat predicting none (1.15 against 1.26 J/m²). The work functions of 41 faces, nearly all of elements, were 0.31 eV off, and 0.11 eV too low on average. Works between other compounds, and the distance, are unchecked. About a fifth of the library was added after this comparison: most of its magnets, ordered alloys and semimetals, every crystal of over 24 atoms, and those with Pr, Nd or a noble gas.", "properties": {"work of separation": {"bar": "missed, with an error in a change of 1.18 J/m², against a bar of 0.45 and 1.44 for predicting no change", "least_change_taken_as_resolved": "1.45 J/m²"}, "contact potential": {"bar": "missed, with an error in a change of 0.41 eV, against a bar of 0.30 and 0.82 for predicting no change", "least_change_taken_as_resolved": "0.45 eV"}}}, "warnings": ["Nothing tests how far the two crystals would react in time, or whether this interface could be grown. Other faces, endings or oxygen contents can give very different values."], "substrate": {"formula": "NbN", "space_group": "P-6m2", "lattice_lengths_A": [2.948, 2.948, 2.873], "face": "(10-10)", "cells_in_the_ending": 1, "outer_planes_before_relaxing": "N, Nb at 0.9 Å, N at 2.6 Å", "on_the_relaxed_bare_face": "each element's outermost atom lies at a depth of 0.0 Å for N and 0.6 Å for Nb", "bare_work_function_eV": 5.6}, "film": {"formula": "Pb", "space_group": "Fm-3m", "lattice_lengths_A": [4.963, 4.963, 4.963], "face": "(111)", "cells_in_the_ending": 1, "outer_planes_before_relaxing": "Pb, Pb at 2.9 Å", "note": "The lattice lengths are the unstrained crystal's, and the bare levels the strained film's.", "bare_work_function_eV": 3.84}, "fit": "5 cells of Pb(111) on 6 of NbN(10-10), with [1-21] along [1-210], in 50.8 Å² and 85 atoms; the film is strained by −1.8% and −3.0% in the plane and +2.9% along its normal", "values": {"work_of_separation_J_per_m2": 1.26, "shortest_distance_across_A": 2.39, "contact_potential_eV": -1.76}, "standard_errors": {}, "definitions": {"work_of_separation_J_per_m2": "The energy to part the interface into two relaxed slabs, with the film still strained.", "shortest_distance_across_A": "The shortest distance between an atom of the substrate and one of the film.", "contact_potential_eV": "The film's work function less the substrate's, on the bare faces that join."}, "search": ["the learned potential PET-MAD, with D3's dispersion, relaxed 32 placings, and has a work of separation of 1.16 J/m² for this one", "NbN ends, before relaxing and in one cell of its face, in N, Nb at 0.9 Å, N at 2.6 Å"], "other_endings": [], "bonding": "shortest distance across 2.39 Å (Pb–N, the film's atom first); contacts within 1.17 times their covalent radii and 0.7 Å of both atoms' shortest: Pb–N 5.9 per nm² at 2.39–2.46 Å", "structure": {"cell_A": [[0.0, 5.896, 0.0], [-8.618, -2.948, 0.0], [0.0, 0.0, 38.4]], "symbols": "Nb N Nb N Nb N Nb N Nb N Nb N Nb N Nb N Nb N Nb N Nb N Nb N Nb N Nb N Nb N Nb N Nb N Nb N Nb N Nb N Nb N Nb N Nb N Nb N Nb N Nb N Nb N Nb N Nb N Nb N Pb Pb Pb Pb Pb Pb Pb Pb Pb Pb Pb Pb Pb Pb Pb Pb Pb Pb Pb Pb Pb Pb Pb Pb Pb", "substrate_atoms": 60, "positions_from_the_learned_potential_A": [[-5.75, 2.95, 6.61], [-4.31, 1.47, 7.46], [-5.75, 1.47, 9.14], [-4.31, -0.0, 10.0], [-5.75, 2.95, 11.71], [-4.31, 1.47, 12.56], [-5.74, 1.47, 14.27], [-4.31, 0.0, 15.1], [-5.74, 0.01, 16.84], [-4.31, 1.47, 17.54], [-5.75, -0.0, 6.61], [-4.31, 4.42, 7.46], [-5.75, -1.48, 9.14], [-4.31, 2.95, 10.0], [-5.75, -0.0, 11.71], [-4.31, -1.47, 12.56], [-5.74, -1.47, 14.27], [-4.31, 2.95, 15.1], [-5.74, 2.94, 16.84], [-4.31, 4.42, 17.53], [-2.87, 2.95, 6.61], [-1.44, 1.47, 7.46], [-2.87, 1.47, 9.14], [-1.44, -0.0, 10.0], [-2.87, 2.95, 11.71], [-1.44, 1.47, 12.56], [-2.87, 1.47, 14.27], [-1.44, 0.0, 15.11], [-2.88, 0.01, 16.84], [-1.45, 1.47, 17.54], [-2.87, -0.0, 6.61], [-1.44, 4.42, 7.46], [-2.87, 4.42, 9.14], [-1.44, 2.95, 10.0], [-2.87, -0.0, 11.71], [-1.44, 4.42, 12.56], [-2.87, 4.42, 14.27], [-1.44, 2.95, 15.11], [-2.88, 2.94, 16.84], [-1.43, 4.42, 17.53], [-0.0, 2.95, 6.61], [-7.18, -1.48, 7.46], [-0.0, 1.47, 9.14], [-7.18, 2.95, 10.0], [0.0, 2.95, 11.71], [-7.18, -1.47, 12.56], [-8.62, -1.47, 14.27], [-7.18, 2.95, 15.11], [-0.0, 0.0, 16.85], [-7.19, -1.47, 17.53], [-0.0, 5.89, 6.61], [-7.18, 1.47, 7.46], [-0.0, 4.42, 9.14], [-7.18, -0.0, 10.0], [0.0, 5.9, 11.71], [-7.18, 1.47, 12.56], [-8.62, 1.47, 14.27], [-7.18, 0.0, 15.11], [-0.0, 2.95, 16.85], [-7.17, 1.47, 17.54], [-7.77, 1.47, 31.79], [-7.78, -0.5, 28.94], [-0.89, 3.41, 25.94], [-7.77, 1.45, 23.08], [-7.71, -1.47, 19.92], [-2.6, 4.42, 31.79], [-2.61, 2.45, 28.94], [-4.34, 3.41, 25.94], [-2.61, 4.4, 23.11], [-2.54, 1.48, 19.85], [-0.87, 1.47, 31.79], [-0.89, 5.39, 28.94], [-2.61, 0.46, 25.94], [-0.9, 1.45, 23.07], [-0.95, 4.43, 19.92], [-6.05, -1.48, 31.79], [-6.06, 2.45, 28.94], [-7.78, -2.49, 25.94], [-6.07, -1.49, 23.11], [-6.13, 1.48, 19.86], [-4.32, 1.47, 31.79], [-4.34, -0.5, 28.94], [-6.06, 0.46, 25.94], [-4.33, 1.45, 23.05], [-4.33, -1.47, 19.93]], "relaxed_positions_A": [[-5.75, 2.95, 6.61], [-4.31, 1.47, 7.46], [-5.75, 1.47, 9.14], [-4.31, -0.0, 10.0], [-5.75, 2.95, 11.71], [-4.31, 1.47, 12.56], [-5.75, 1.47, 14.26], [-4.31, -0.0, 15.11], [-5.74, 0.01, 16.82], [-4.31, 1.47, 17.46], [-5.75, -0.0, 6.61], [-4.31, 4.42, 7.46], [-5.75, -1.48, 9.14], [-4.31, 2.95, 10.0], [-5.75, 0.0, 11.71], [-4.31, -1.47, 12.56], [-5.75, -1.47, 14.26], [-4.31, 2.95, 15.11], [-5.74, 2.94, 16.82], [-4.31, 4.42, 17.5], [-2.87, 2.95, 6.61], [-1.44, 1.47, 7.46], [-2.87, 1.47, 9.14], [-1.44, -0.0, 10.0], [-2.87, 2.95, 11.71], [-1.44, 1.47, 12.56], [-2.87, 1.47, 14.26], [-1.44, -0.0, 15.11], [-2.88, 0.01, 16.82], [-1.46, 1.48, 17.49], [-2.87, -0.0, 6.61], [-1.44, 4.42, 7.46], [-2.87, 4.42, 9.14], [-1.44, 2.95, 10.0], [-2.87, 0.0, 11.71], [-1.44, 4.42, 12.56], [-2.87, 4.42, 14.26], [-1.44, 2.95, 15.11], [-2.88, 2.94, 16.82], [-1.42, 4.42, 17.51], [-0.0, 2.95, 6.61], [-7.18, -1.48, 7.46], [-0.0, 1.47, 9.14], [-7.18, 2.95, 10.0], [0.0, 2.95, 11.71], [-7.18, -1.47, 12.56], [-8.62, -1.47, 14.26], [-7.18, 2.95, 15.11], [-0.0, 0.0, 16.82], [-7.21, -1.47, 17.5], [-0.0, 5.89, 6.61], [-7.18, 1.47, 7.46], [-0.0, 4.42, 9.14], [-7.18, -0.0, 10.0], [0.0, 5.9, 11.71], [-7.18, 1.47, 12.56], [-8.62, 1.47, 14.26], [-7.18, -0.0, 15.11], [-0.0, 2.95, 16.82], [-7.16, 1.47, 17.49], [-7.72, 1.4, 31.75], [-7.73, -0.58, 28.9], [-0.84, 3.33, 25.9], [-7.75, 1.42, 23.07], [-7.71, -1.45, 19.91], [-2.54, 4.34, 31.75], [-2.56, 2.37, 28.9], [-4.28, 3.33, 25.9], [-2.59, 4.37, 23.12], [-2.54, 1.5, 19.91], [-0.82, 1.4, 31.75], [-0.84, 5.32, 28.9], [-2.56, 0.38, 25.9], [-0.87, 1.44, 23.07], [-0.98, 4.46, 19.91], [-5.99, -1.55, 31.75], [-6.01, 2.37, 28.9], [-7.73, -2.56, 25.9], [-6.04, -1.52, 23.12], [-6.17, 1.5, 19.91], [-4.27, 1.4, 31.75], [-4.28, -0.58, 28.9], [-6.01, 0.38, 25.9], [-4.31, 1.43, 23.06], [-4.34, -1.45, 19.89]], "largest_force_eV_per_A": 0.028}, "run_times": ["structure search with the learned potential PET-MAD and D3 (85 atoms): 101 s on 16 vCPUs (AMD EPYC).", "r²SCAN+rVV10 relaxation of a slab in our DFT code, 3 runs (25 to 85 atoms): 20 to 188 s each on 16 vCPUs (AMD EPYC).", "r²SCAN+rVV10 single point of a slab in our DFT code, 3 runs (25 to 85 atoms): 18 to 123 s each on 16 vCPUs (AMD EPYC)."]}